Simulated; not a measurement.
{"material": "PbHfO₃/PbZr₀.₂₅Ti₀.₇₅O₃ on KNbO₃(001)", "family": "junctions of perovskite oxides", "design": {"substrate": "KNbO3", "face": "001", "first": "PbHfO3", "second": "PbZr0.25Ti0.75O3"}, "junction": "PbHfO₃/PbZr₀.₂₅Ti₀.₇₅O₃ on KNbO₃(001)", "structure": "perovskite", "substrate": "KNbO₃", "face": "(001)", "method": {"program": "dft", "version": "0.2.0 for most permittivities and relaxations of superlattices", "settings": "PAW at 520 eV. Each layer is relaxed in r²SCAN as a strained bulk crystal. Its band edges are those of a dielectric-dependent hybrid, which is PBE0 with its share of exact exchange set once to the inverse of the layer's electronic permittivity in r²SCAN. r²SCAN adds the shifts from a finer k-mesh and from spin–orbit coupling. The potentials at the atoms of an r²SCAN superlattice line up the two layers, whose middles are held while the interfaces relax, and the barriers are the mean of its two interfaces'."}, "check_against_measurements": {"summary": "The barrier for holes was compared with five measured junctions (Schafranek et al., 2011; Treske et al., 2015; Baniecki et al., 2017; Kim et al., 2019; Hoffmann et al., 2026), which are too few for a verdict. Two of the five are photoemission values that their authors think 0.3 and 0.4 eV too small, and two more junctions were left out since laboratories disagree. Its mean error was 0.58 eV in a value, more than the measured values' mean size of 0.34 eV, and 0.43 eV in a change between two junctions, which beats predicting no change (0.73 eV) only through one of the five. Two barriers calculated as 1.1 eV were measured as 0.16 and 0.30 eV, and one calculated as −0.54 eV as 0.15 eV. HSE06, which hadn't been chosen beforehand, did better on the same five, with 0.37 eV in a value and 0.16 eV in a change. The barrier for electrons did worse than predicting no change, with a mean error of 1.2 eV on six junctions, whose values were derived from valence offsets and gaps, or from tunnelling fits that their authors call underestimates (Kim et al., 2017 and 2019; Cho et al., 2021). Alloys and the gaps are unchecked.", "properties": {"barrier for holes": {"bar": "missed, with too few cases, an error in a change of 0.43 eV, against a bar of 0.35 and 0.73 for predicting no change, and an error in a value of 0.58 eV, against a bar of 0.17", "least_change_taken_as_resolved": "0.75 eV"}}, "failed": {"barrier for electrons": "an error in a change of 0.83 eV, against a bar of 0.13 and 0.27 for predicting no change"}}, "warnings": "An alloy is one small ordered cell, the interfaces are undoped, and the atoms don't vibrate. Whether a layer could be grown, or would relax its strain, separate or take another structure, is untested. Each bulk layer keeps a centre of inversion, so a ferroelectric is calculated unpolarised. The superlattice's free planes can polarise. In five junctions with a titanate, barring their moves in the plane changed the r²SCAN line-up by up to 0.05 eV. Relaxed in the DFT code's r²SCAN, eleven alloys' lattice constants lay from 0.1% below to 0.8% above the interpolated ones, so an alloy's strains can be out by that much. Two B cations in equal amounts are in rock-salt order, whose gap may be far from a random alloy's. The layers share an AO plane at one interface and a BO₂ plane at the other, and the barriers are the mean of the two. Those planes leave no charge even where the cations' valences differ, so any electron gas is left out.", "definitions": "The barrier for electrons is the second layer's conduction edge less the first's, and that for holes is the first's valence edge less the second's. Of the four methods, the last is the result, and the only one that the check against measurements speaks of. The substrate only sets the lattice in the plane. Strain is positive under tension, against a lattice that in an alloy is interpolated linearly between calculated ones.", "barriers_from_the_first_layer_into_the_second_eV": {"r²SCAN": {"electrons": -0.873, "holes": -0.047}, "HSE06": {"electrons": -0.567, "holes": -0.06}, "dielectric-dependent hybrid": {"electrons": -0.717, "holes": -0.18}, "that hybrid with spin–orbit coupling": {"electrons": -0.405, "holes": -0.177}}, "calculated_alignment": "straddling (type I)", "layers": [{"material": "PbHfO₃", "is_an_ordered_model_of_an_alloy": false, "strains_along_the_cell_vectors_in_the_plane_percent": [-2.79, -2.79], "principal_strains_in_the_plane_percent": [-2.79, -2.79], "strain_along_the_growth_percent": 2.72, "mean_bonds_A": {"Hf–O": 2.073}, "mean_B_O_B_angles_degrees": {"in the plane": 154.3, "across the plane": 170.1}, "electronic_permittivity_r2scan": 5.85, "share_of_exact_exchange": 0.171, "orbitals_of_the_edges_r2scan": {"valence": {"O 2p": 0.754, "Pb 6s": 0.239}, "conduction": {"O 2s": 0.148, "O 2p": 0.049, "Hf 5s": 0.01, "Hf 5d": 0.044, "Pb 6p": 0.746}}, "gap_eV": {"r²SCAN": 2.713, "HSE06": 3.251, "dielectric-dependent hybrid": 3.396, "that hybrid with spin–orbit coupling": 3.058}, "structure_before_relaxing_A": {"symbols": ["O", "O", "O", "O", "O", "O", "O", "O", "O", "O", "O", "O", "Hf", "Hf", "Hf", "Hf", "Pb", "Pb", "Pb", "Pb"], "cell": [[5.652, 0.0, 0.0], [0.0, 5.652, 0.0], [0.0, 0.0, 8.362598]], "positions": [[1.2717, 1.5543, -0.209071], [4.0977, 1.2717, 0.209071], [1.5543, 4.3803, -0.209071], [4.3803, 4.0977, 0.209071], [0.282592, 0.0, 2.090649], [2.543408, 2.826, 2.090649], [1.5543, 1.2717, 4.39037], [4.3803, 1.5543, 3.972228], [1.2717, 4.0977, 4.39037], [4.0977, 4.3803, 3.972228], [-0.282592, 0.0, 6.271948], [3.108592, 2.826, 6.271948], [0.0, 0.0, 0.0], [2.826, 2.826, 0.0], [0.0, 0.0, 4.181299], [2.826, 2.826, 4.181299], [2.826, 0.0, 2.090649], [0.0, 2.826, 2.090649], [2.826, 0.0, 6.271948], [0.0, 2.826, 6.271948]]}, "structure_after_relaxing_A": {"symbols": ["O", "O", "O", "O", "O", "O", "O", "O", "O", "O", "O", "O", "Hf", "Hf", "Hf", "Hf", "Pb", "Pb", "Pb", "Pb"], "cell": [[5.652, 0.0, 0.0], [0.0, 5.652, 0.0], [0.0, -0.048268, 8.445761]], "positions": [[1.097988, 1.679221, 8.350211], [3.923988, 1.098511, 0.095549], [1.728012, 4.505221, 8.350211], [4.554012, 3.924511, 0.095549], [0.181956, -0.012067, 2.11144], [2.644044, 2.813933, 2.11144], [1.728012, 1.074377, 4.31843], [4.554012, 1.703355, 4.127331], [1.097988, 3.900377, 4.31843], [3.923988, 4.529355, 4.127331], [5.470044, -0.036201, 6.33432], [3.007956, 2.789799, 6.33432], [0.0, -0.0, -0.0], [2.826, 2.826, 0.0], [0.0, -0.024134, 4.22288], [2.826, 2.801866, 4.22288], [2.769436, -0.012067, 2.11144], [0.056564, 2.813933, 2.11144], [2.882564, -0.036201, 6.33432], [-0.056564, 2.789799, 6.33432]]}}, {"material": "PbZr₀.₂₅Ti₀.₇₅O₃", "is_an_ordered_model_of_an_alloy": true, "strains_along_the_cell_vectors_in_the_plane_percent": [0.3, 0.3], "principal_strains_in_the_plane_percent": [0.3, 0.3], "strain_along_the_growth_percent": 0.08, "mean_bonds_A": {"Zr–O": 2.085, "Ti–O": 1.983}, "mean_B_O_B_angles_degrees": {"in the plane": 167.7, "across the plane": 169.9}, "electronic_permittivity_r2scan": 7.14, "share_of_exact_exchange": 0.14, "orbitals_of_the_edges_r2scan": {"valence": {"O 2p": 0.751, "Pb 6s": 0.245}, "conduction": {"Ti 3d": 0.997}}, "gap_eV": {"r²SCAN": 1.793, "HSE06": 2.624, "dielectric-dependent hybrid": 2.499, "that hybrid with spin–orbit coupling": 2.476}, "structure_before_relaxing_A": {"symbols": ["O", "O", "O", "O", "O", "O", "O", "O", "O", "O", "O", "O", "Zr", "Ti", "Ti", "Ti", "Pb", "Pb", "Pb", "Pb"], "cell": [[5.652, 0.0, 0.0], [0.0, 5.652, 0.0], [0.0, 0.0, 7.95461]], "positions": [[1.2717, 1.5543, -0.198868], [4.0977, 1.2717, 0.198868], [1.5543, 4.3803, -0.198868], [4.3803, 4.0977, 0.198868], [0.282597, 0.0, 1.988652], [2.543403, 2.826, 1.988652], [1.2717, 1.5543, 4.176173], [4.0977, 1.2717, 3.778437], [1.5543, 4.3803, 4.176173], [4.3803, 4.0977, 3.778437], [-0.282597, 0.0, 5.965957], [3.108597, 2.826, 5.965957], [0.0, 0.0, 0.0], [2.826, 2.826, 0.0], [0.0, 0.0, 3.977305], [2.826, 2.826, 3.977305], [2.826, 0.0, 1.988652], [0.0, 2.826, 1.988652], [2.826, 0.0, 5.965957], [0.0, 2.826, 5.965957]]}, "structure_after_relaxing_A": {"symbols": ["O", "O", "O", "O", "O", "O", "O", "O", "O", "O", "O", "O", "Zr", "Ti", "Ti", "Ti", "Pb", "Pb", "Pb", "Pb"], "cell": [[5.652, 0.0, 0.0], [0.0, 5.652, 0.0], [-0.002247, -0.028797, 7.97555]], "positions": [[1.25293, 1.637633, 7.895455], [3.988837, 1.258784, 0.14627], [1.660916, 4.364419, 7.82928], [4.396823, 3.985571, 0.080095], [0.167048, -0.071134, 2.069817], [2.663715, 2.883172, 2.015964], [1.445493, 1.367637, 4.060105], [4.266204, 1.430669, 3.840703], [1.383549, 4.192534, 4.134848], [4.20426, 4.255566, 3.915445], [5.482705, 0.042337, 5.905733], [2.986038, 2.740031, 5.959586], [-0.0, -0.0, -0.0], [2.826, 2.826, -0.0], [-0.001124, -0.014398, 3.987775], [2.824876, 2.811602, 3.987775], [2.822038, -0.030894, 2.065893], [0.016849, 2.825106, 2.052624], [2.827715, 0.002097, 5.909657], [-0.019096, 2.798097, 5.922926]]}}], "superlattice": {"thicknesses_A": {"PbHfO₃": 23.2, "PbZr₀.₂₅Ti₀.₇₅O₃": 25.9}, "atoms_held": [1, 3, 6, 8, 11, 14, 17, 20, 23, 26, 29, 31, 34, 36, 39, 42, 45, 48, 51, 53, 56, 59, 63, 66, 70, 73, 76, 79, 82, 85, 89, 92, 95, 98, 102, 105, 108, 111, 115, 118], "structure_before_relaxing_A": {"symbols": ["O", "O", "O", "O", "O", "O", "O", "O", "O", "O", "O", "O", "O", "O", "O", "O", "O", "O", "O", "O", "O", "O", "O", "O", "O", "O", "O", "O", "O", "O", "O", "O", "O", "Hf", "Hf", "Hf", "Hf", "Hf", "Hf", "Hf", "Hf", "Hf", "Hf", "Hf", "Pb", "Pb", "Pb", "Pb", "Pb", "Pb", "Pb", "Pb", "Pb", "Pb", "Pb", "O", "O", "O", "O", "O", "O", "O", "O", "O", "O", "O", "O", "O", "O", "O", "O", "O", "O", "O", "O", "O", "O", "O", "O", "O", "O", "O", "O", "O", "O", "O", "O", "O", "O", "O", "O", "O", "O", "O", "Zr", "Zr", "Zr", "Ti", "Ti", "Ti", "Ti", "Ti", "Ti", "Ti", "Ti", "Ti", "Ti", "Pb", "Pb", "Pb", "Pb", "Pb", "Pb", "Pb", "Pb", "Pb", "Pb", "Pb", "Pb", "Pb"], "cell": [[5.652, 0.0, 0.0], [0.0, 5.652, 0.0], [-0.007303, -0.226327, 49.14638]], "positions": [[1.090685, 1.501162, 49.050831], [1.097988, 1.679221, 8.350211], [1.097988, 1.630953, 16.795972], [3.923988, 1.050243, 8.54131], [3.923988, 1.001975, 16.987071], [1.720709, 4.327162, 49.050831], [1.728012, 4.505221, 8.350211], [1.728012, 4.456953, 16.795972], [4.554012, 3.876243, 8.54131], [4.554012, 3.827975, 16.987071], [0.181956, 5.639933, 2.11144], [0.181956, 5.591665, 10.557201], [0.181956, 5.543397, 19.002962], [2.644044, 2.813933, 2.11144], [2.644044, 2.765665, 10.557201], [2.644044, 2.717397, 19.002962], [1.728012, 1.074377, 4.31843], [1.728012, 1.026109, 12.764191], [1.728012, 0.977841, 21.209952], [4.554012, 1.703355, 4.127331], [4.554012, 1.655087, 12.573092], [4.554012, 1.606819, 21.018853], [1.097988, 3.900377, 4.31843], [1.097988, 3.852109, 12.764191], [1.097988, 3.803841, 21.209952], [3.923988, 4.529355, 4.127331], [3.923988, 4.481087, 12.573092], [3.923988, 4.432819, 21.018853], [5.470044, 5.615799, 6.33432], [5.470044, 5.567531, 14.780081], [3.007956, 2.789799, 6.33432], [3.007956, 2.741531, 14.780081], [3.007956, 2.693263, 23.225842], [-0.0, 0.0, 0.0], [-0.0, 5.603732, 8.445761], [-0.0, 5.555464, 16.891522], [2.826, 2.777732, 8.445761], [2.826, 2.729464, 16.891522], [-0.0, 5.627866, 4.22288], [-0.0, 5.579598, 12.668641], [-0.0, 5.53133, 21.114402], [2.826, 2.801866, 4.22288], [2.826, 2.753598, 12.668641], [2.826, 2.70533, 21.114402], [2.769436, 5.639933, 2.11144], [2.769436, 5.591665, 10.557201], [2.769436, 5.543397, 19.002962], [0.056564, 2.813933, 2.11144], [0.056564, 2.765665, 10.557201], [0.056564, 2.717397, 19.002962], [2.882564, 5.615799, 6.33432], [2.882564, 5.567531, 14.780081], [5.595436, 2.789799, 6.33432], [5.595436, 2.741531, 14.780081], [5.595436, 2.693263, 23.225842], [1.254615, 1.526494, 25.139635], [1.252368, 1.497697, 33.115185], [1.250121, 1.4689, 41.090735], [3.988275, 1.118848, 25.366], [3.986028, 1.090051, 33.34155], [3.983781, 1.061254, 41.3171], [3.988837, 1.258784, 0.14627], [1.662601, 4.25328, 25.07346], [1.660354, 4.224483, 33.04901], [1.658107, 4.195686, 41.02456], [4.396261, 3.845635, 25.299825], [4.394014, 3.816838, 33.275375], [4.391767, 3.788041, 41.250925], [4.396823, 3.985571, 0.080095], [0.166486, 5.44093, 27.289547], [0.164239, 5.412133, 35.265097], [0.161992, 5.383336, 43.240647], [2.663153, 2.743236, 27.235694], [2.660906, 2.714439, 35.211244], [2.658659, 2.685642, 43.186794], [1.444931, 1.227701, 29.279835], [1.442684, 1.198904, 37.255385], [1.440437, 1.170107, 45.230935], [4.265642, 1.290733, 29.060433], [4.263395, 1.261936, 37.035983], [4.261148, 1.233139, 45.011533], [1.382987, 4.052598, 29.354578], [1.38074, 4.023801, 37.330128], [1.378493, 3.995004, 45.305678], [4.203698, 4.11563, 29.135175], [4.201451, 4.086833, 37.110725], [4.199204, 4.058036, 45.086275], [5.48439, -0.068802, 23.149913], [5.482143, -0.097599, 31.125463], [5.479896, -0.126396, 39.101013], [5.477649, -0.155193, 47.076563], [2.985476, 2.600095, 31.179316], [2.983229, 2.571298, 39.154866], [2.980982, 2.542501, 47.130416], [-0.000562, 5.512064, 25.21973], [-0.002809, 5.483267, 33.19528], [-0.005056, 5.45447, 41.17083], [2.825438, 2.686064, 25.21973], [2.823191, 2.657267, 33.19528], [2.820944, 2.62847, 41.17083], [2.826, 2.826, -0.0], [-0.001686, 5.497666, 29.207505], [-0.003933, 5.468869, 37.183055], [-0.00618, 5.440072, 45.158605], [2.824314, 2.671666, 29.207505], [2.822067, 2.642869, 37.183055], [2.81982, 2.614072, 45.158605], [2.821476, 5.48117, 27.285623], [2.819229, 5.452373, 35.261173], [2.816982, 5.423576, 43.236723], [0.016287, 2.68517, 27.272354], [0.01404, 2.656373, 35.247904], [0.011793, 2.627576, 43.223454], [2.8294, 5.542958, 23.153837], [2.827153, -0.137839, 31.129387], [2.824906, -0.166636, 39.104937], [2.822659, -0.195433, 47.080487], [5.632342, 2.658161, 31.142656], [5.630095, 2.629364, 39.118206], [5.627848, 2.600567, 47.093756]]}, "structure_after_relaxing_A": {"symbols": ["O", "O", "O", "O", "O", "O", "O", "O", "O", "O", "O", "O", "O", "O", "O", "O", "O", "O", "O", "O", "O", "O", "O", "O", "O", "O", "O", "O", "O", "O", "O", "O", "O", "Hf", "Hf", "Hf", "Hf", "Hf", "Hf", "Hf", "Hf", "Hf", "Hf", "Hf", "Pb", "Pb", "Pb", "Pb", "Pb", "Pb", "Pb", "Pb", "Pb", "Pb", "Pb", "O", "O", "O", "O", "O", "O", "O", "O", "O", "O", "O", "O", "O", "O", "O", "O", "O", "O", "O", "O", "O", "O", "O", "O", "O", "O", "O", "O", "O", "O", "O", "O", "O", "O", "O", "O", "O", "O", "O", "Zr", "Zr", "Zr", "Ti", "Ti", "Ti", "Ti", "Ti", "Ti", "Ti", "Ti", "Ti", "Ti", "Pb", "Pb", "Pb", "Pb", "Pb", "Pb", "Pb", "Pb", "Pb", "Pb", "Pb", "Pb", "Pb"], "cell": [[5.652, 0.0, 0.0], [0.0, 5.652, 0.0], [-0.007303, -0.226327, 49.14638]], "positions": [[1.314635, 1.398951, 49.112737], [1.097988, 1.679221, 8.350211], [1.102834, 1.6232, 16.811683], [3.923988, 1.050243, 8.54131], [3.934224, 1.003835, 16.990089], [1.547557, 4.130333, 49.122043], [1.728012, 4.505221, 8.350211], [1.729395, 4.449942, 16.761662], [4.554012, 3.876243, 8.54131], [4.558217, 3.819679, 16.967093], [0.135717, 5.762705, 2.133181], [0.181956, 5.591665, 10.557201], [0.1756, 5.476145, 18.976704], [2.660751, 2.903636, 2.077025], [2.644044, 2.765665, 10.557201], [2.646559, 2.797061, 18.992927], [1.715694, 1.101061, 4.342], [1.728012, 1.026109, 12.764191], [1.720011, 0.9661, 21.154049], [4.578511, 1.742839, 4.132864], [4.554012, 1.655087, 12.573092], [4.564957, 1.610568, 20.969625], [1.102379, 3.917503, 4.280529], [1.097988, 3.852109, 12.764191], [1.108088, 3.80379, 21.242581], [3.907396, 4.558311, 4.099899], [3.923988, 4.481087, 12.573092], [3.908657, 4.427041, 21.010797], [5.462892, 5.603062, 6.333316], [5.470044, 5.567531, 14.780081], [3.013358, 2.852038, 6.32036], [3.007956, 2.741531, 14.780081], [3.045725, 2.756491, 23.210373], [0.002621, -0.031844, 0.063269], [0.0, 5.603732, 8.445761], [0.002208, 5.547701, 16.874673], [2.826, 2.777732, 8.445761], [2.828191, 2.721109, 16.884699], [0.00444, 5.630844, 4.229784], [0.0, 5.579598, 12.668641], [-0.00504, 5.504059, 21.062895], [2.826152, 2.789016, 4.200788], [2.826, 2.753598, 12.668641], [2.819679, 2.664086, 21.103823], [2.828886, 5.447815, 2.040061], [2.769436, 5.591665, 10.557201], [2.773936, 5.474403, 18.996852], [0.055434, 2.703182, 2.086646], [0.056564, 2.765665, 10.557201], [0.054686, 2.71586, 18.971214], [2.879885, 5.573868, 6.327011], [2.882564, 5.567531, 14.780081], [5.600381, 2.790757, 6.316224], [5.595436, 2.741531, 14.780081], [5.566879, 2.535118, 23.199305], [1.555249, 1.26717, 25.11968], [1.252368, 1.497697, 33.115185], [1.235749, 1.495457, 41.094422], [4.351077, 1.491808, 25.343907], [3.986028, 1.090051, 33.34155], [4.000007, 1.112416, 41.269821], [4.133577, 1.450923, 0.147788], [1.41079, 4.005402, 25.112372], [1.660354, 4.224483, 33.04901], [1.635616, 4.211047, 41.051142], [4.068259, 4.220229, 25.31617], [4.394014, 3.816838, 33.275375], [4.323663, 3.861474, 41.25918], [4.216127, 4.209548, 0.154229], [0.127127, 5.65066, 27.296351], [0.164239, 5.412133, 35.265097], [0.123117, 5.576769, 43.266667], [2.724921, 2.793742, 27.244193], [2.660906, 2.714439, 35.211244], [2.657274, 2.739605, 43.209949], [1.422491, 1.34859, 29.298444], [1.442684, 1.198904, 37.255385], [1.365994, 1.345623, 45.261646], [4.272122, 1.380195, 29.110866], [4.263395, 1.261936, 37.035983], [4.221521, 1.280137, 45.119103], [1.424595, 4.173016, 29.305472], [1.38074, 4.023801, 37.330128], [1.419559, 4.152819, 45.269471], [4.230461, 4.192835, 29.126517], [4.201451, 4.086833, 37.110725], [4.224196, 4.111474, 45.131073], [5.437946, -0.014231, 23.14505], [5.524433, -0.011203, 31.121295], [5.479896, -0.126396, 39.101013], [5.55033, -0.063832, 47.129559], [2.970552, 2.744516, 31.183042], [2.983229, 2.571298, 39.154866], [2.882432, 2.725736, 47.168825], [0.012409, 5.446961, 25.21339], [-0.002809, 5.483267, 33.19528], [0.001189, 5.417936, 41.183288], [2.823232, 2.602384, 25.232508], [2.823191, 2.657267, 33.19528], [2.848118, 2.574055, 41.151777], [2.838396, 2.765033, 0.059699], [0.005383, 5.366868, 29.205564], [-0.003933, 5.468869, 37.183055], [-0.007774, 5.309719, 45.202385], [2.823234, 2.521632, 29.212883], [2.822067, 2.642869, 37.183055], [2.861365, 2.465481, 45.192422], [2.832927, 5.21585, 27.256139], [2.819229, 5.452373, 35.261173], [2.824811, 5.162525, 43.221215], [-0.032486, 2.455973, 27.281318], [0.01404, 2.656373, 35.247904], [0.130611, 2.413735, 43.246877], [2.862542, 5.295658, 23.212017], [2.824803, -0.380528, 31.134309], [2.824906, -0.166636, 39.104937], [2.829146, -0.514512, 47.158508], [5.637112, 2.501105, 31.143591], [5.630095, 2.629364, 39.118206], [5.7433, 2.392037, 47.131251]]}}, "run_times": ["r²SCAN relaxation of a strained layer in the DFT code, 4 runs (20 atoms): 33 to 96 s each on 16 vCPUs (AMD EPYC).", "r²SCAN bands and permittivity of a strained layer in the DFT code, 2 runs (20 atoms): 106 to 125 s each on 16 vCPUs (AMD EPYC).", "r²SCAN, HSE06, dielectric-dependent hybrid and spin–orbit levels of a strained layer in the DFT code, 2 runs (20 atoms): 168 to 210 s each on 16 vCPUs (AMD EPYC).", "r²SCAN relaxation of the superlattice (120 atoms): 847 s on 16 vCPUs (Intel Xeon)."]}